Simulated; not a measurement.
{"formula": "Cr3B7O13Cl", "space_group": "F-43c", "property": "band gap", "method": {"name": "HSE06, without phonons or spin–orbit coupling", "program": "dft", "known_error": "In our tests on 44 magnetic insulators of 3d metals, HSE06 missed the measured gap, mostly an edge of absorption, by 0.7 eV on average, and was usually too wide."}, "notes": ["Excitations within a partly filled d shell can absorb light far below this gap.", "The remaining notes are on the crystal's structure and ground state.", "r²SCAN+U can choose the wrong magnetic order, or give one to a crystal that really has none."], "caution": "The crystal's structure or ground state is in some doubt; see the notes after the results.", "structure": {"cell": {"a": 12.114}, "sites": [["Cr", "24c", 0, 0.25, 0.25], ["B", "24d", 0.25, 0, 0], ["B", "32e", 0.08, 0.08, 0.08], ["O", "8a", 0, 0, 0], ["O", "96h", 0.0189, 0.0966, 0.1797], ["Cl", "8b", 0.25, 0.25, 0.25]], "relaxed_in": "r²SCAN+U (U = 1 eV on Cr)", "starting_structure": "a measured one from the Crystallography Open Database"}, "values": {"band_gap_eV": 4.6, "gap_type": "indirect, but nearly direct", "valence_top_at": "L", "conduction_bottom_at": "X", "least_direct_gap_eV": 4.62, "least_direct_gap_at": "L", "sizes_of_the_largest_moments_within_atomic_spheres_μB": {"Cr": 3.17}}, "ground_state": {"method": "r²SCAN+U", "program": "dft", "energy_above_hull_meV_per_atom": 0, "band_gap_eV": 2.73, "magnetic_order": "antiferromagnetic"}, "notes_on_the_results": {"notes": ["The remaining notes are on the crystal's structure and ground state.", "The lowest calculated mixture of competing phases rests on the fitted energy of Cr, with which that metal's compounds are usually off by 0.1 eV for each of its atoms, and seldom by over 0.3. Alloys and other metal-rich compounds of Cr are left out in r²SCAN+U, and one of them might lower the mixture."]}, "run_times": {"this_property": ["HSE06 single point with band energies (48 atoms, 16 k-points, bands at 3 k-points, spin-polarised): 2.0 min on 16 vCPUs (AMD EPYC)."]}}